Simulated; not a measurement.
{"formula": "HfRhGa", "space_group": "P-62m", "property": "plasma frequency and Fermi velocity", "method": {"name": "r²SCAN", "program": "The DFT code and BoltzTraP2 26.3.1", "known_error": "In our tests on 28 metals, its plasma frequencies missed the measured ones by 13% in the median and were mostly too high, most of all in the magnets Fe and FeSn, at 1.7 and 2.6 times the measured."}, "notes": ["BoltzTraP2 interpolated the bands from 777 irreducible k-points. The sums over the Fermi surface are at 300 K, without spin–orbit coupling. The plasma frequency is Drude's, unscreened. All electrons are taken to have one mean free path λ, which isn't calculated. Correlations that make electrons heavier are left out."], "structure": {"cell": {"a": 7.28, "c": 3.237}, "sites": [["Hf", "3f", 0.3894, 0, 0], ["Rh", "1a", 0, 0, 0], ["Rh", "2d", "1/3", "2/3", 0.5], ["Ga", "3g", 0.7239, 0, 0.5]], "relaxed_in": "r²SCAN", "starting_structure": "a calculated one from the Materials Project"}, "values": {"plasma_frequency_eV": 2.64, "rms_fermi_velocity_1e5_m_per_s": 2.41, "resistivity_times_mean_free_path_1e-16_ohm_m2": 20.3, "lowest_plasma_frequency_eV": 2.29, "highest_plasma_frequency_eV": 3.23, "resistivity_times_mean_free_path_along_best_axis_1e-16_ohm_m2": 14.5, "resistivity_times_mean_free_path_along_worst_axis_1e-16_ohm_m2": 25.6}, "ground_state": {"method": "r²SCAN", "program": "dft", "energy_above_hull_meV_per_atom": 0, "magnetic_order": "none"}, "notes_on_the_results": {"notes": ["The plasma frequency is 2.29 eV in the ab plane and 3.23 along c, with a root mean square of 2.64.", "The resistivity times λ is 25.6 × 10⁻¹⁶ Ω m² in the ab plane and 14.5 along c, with a harmonic mean of 20.3."]}, "run_times": {"this_property": ["r²SCAN single point with band energies, 2 runs (9 atoms, 432 k-points): 28 s (bands at 64 k-points) and 31 s (bands at 132 k-points) on 4 vCPUs (AMD EPYC).", "r²SCAN single point with band energies, 5 runs (9 atoms, 432 k-points): from 16 s (bands at 320 k-points) to 32 s (bands at 777 k-points) on 16 vCPUs (AMD EPYC), summing to 1.8 min.", "BoltzTraP2, band interpolation and Boltzmann transport, 4 runs (9 atoms, 7 bands): from 4 s (64 irreducible k-points) to 8 s (777 irreducible k-points) on 4 vCPUs (AMD EPYC), summing to 21 s.", "Together these used 35 vCPU-minutes."]}}